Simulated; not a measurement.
{"material": "amorphous Ti₀.₆P₀.₄O₂.₂ on 4H-SiC", "family": "amorphous insulators on GaN and silicon carbide", "design": {"channel": "4H-SiC", "host": "Ti", "guest": "P", "share": 0.4, "nitrogen": 0}, "what": "one periodic stack of amorphous Ti₀.₆P₀.₄O₂.₂ and 4H-SiC(0001), with two interfaces", "formula": "Ti18C120H24O78P12Si120", "method": "Quenched from the melt with the learned potential PET-MAD, and partly relaxed in r²SCAN with the channel's inner planes held. The barriers use this stack's line-up, HSE06 edges for the channel, and dielectric-dependent PBE0 edges for the vibrating glass. The channel is two mirrored halves, whose backs are capped with hydrogen and face each other across a gap.", "check_against_measurements": {"summary": "Barriers for holes were compared with 18 photoemission values from three groups, mostly of simple oxides on GaN. A change of insulator within one group's values was 0.63 eV off, against 1.03 eV for predicting no change, but among the metal oxides alone it was hardly better than predicting no change. Barriers for electrons failed the same check (1.6 eV off, no better than no change), and oxynitrides, the interface's own dipole and the other properties are unchecked.", "properties": {"barrier for holes": {"bar": "missed, with an error in a change of 0.63 eV, where 0.5 was allowed and predicting no change gives 1.03", "least_change_taken_as_resolved": "0.65 eV"}}, "failed": {"barrier for electrons": "an error in a change of 1.63 eV, against a bar of 0.50 and 1.60 for predicting no change"}}, "known_limit": "Against 12 measured cases on GaN and SiC, ten of this method's conduction edges were within about 0.8 eV, as often high as low. MgO's was about 3 eV too low, and that of an oxide of Al and Ti 1.5 eV too high. So a change in the barrier for electrons between insulators was no better than predicting none.", "caveats": ["By our own rule, a cell is partly crystallised if its cations' strongest Bragg peak is over half a perfect crystal's. Glassy ones have 0.15 to 0.4 of it, and some lie between.", "The hybrid's gaps of these glasses can miss those of real films by about 2 eV either way. Silica's is 9.9 eV against a measured 8.9 (Afanas'ev and Stesmans, 2000), and MgO's barriers on GaN are 2.3 eV for holes and 0.1 for electrons, against a measured 1.2 and 2.8 (Supardan and colleagues, 2019)."], "quench_ps": 14.1, "partly_crystallised": false, "strongest_bragg_peak_of_the_cations": 0.301, "barriers_ev": {"electrons": 0.36, "holes": 2.424}, "r2scan_gap_at_one_k_point_ev": 1.315, "largest_force_left_ev_angstrom": 0.091, "structure_from_learned_potential": {"lattice_angstrom": [[9.228, 5.328, 0.0], [-9.228, 5.328, 0.0], [0.0, 0.0, 44.976]], "sites_fractional": [["Si", 0.0051, 0.5002, 0.6106], ["Si", 0.1681, 0.8353, 0.6071], ["Si", 0.0017, 0.9993, 0.6082], ["Si", 0.1667, 0.3347, 0.6105], ["Si", 0.3362, 0.6713, 0.6099], ["Si", 0.3345, 0.1717, 0.6098], ["Si", 0.4975, 0.4981, 0.609], ["Si", 0.6626, 0.834, 0.6111], ["Si", 0.5016, 0.0014, 0.609], ["Si", 0.6701, 0.33, 0.6113], ["Si", 0.8394, 0.6711, 0.61], ["Si", 0.8311, 0.1649, 0.6091], ["C", 0.1683, 0.6681, 0.5956], ["C", 0.3345, 0.0036, 0.5959], ["C", 0.1663, 0.1682, 0.5957], ["C", 0.3322, 0.5017, 0.5956], ["C", 0.5007, 0.8347, 0.5947], ["C", 0.504, 0.3342, 0.5959], ["C", 0.6687, 0.6679, 0.5977], ["C", 0.8331, 0.9978, 0.5964], ["C", 0.667, 0.1664, 0.5946], ["C", 0.8363, 0.5018, 0.5976], ["C", 0.0009, 0.834, 0.5938], ["C", 0.0002, 0.3326, 0.5959], ["Si", 0.167, 0.6665, 0.5534], ["Si", 0.3339, 0.001, 0.5535], ["Si", 0.1665, 0.1672, 0.5535], ["Si", 0.3327, 0.5003, 0.5536], ["Si", 0.5003, 0.8335, 0.5533], ["Si", 0.501, 0.3332, 0.5538], ["Si", 0.6671, 0.6671, 0.5541], ["Si", 0.8328, 0.9994, 0.5537], ["Si", 0.6665, 0.1667, 0.5533], ["Si", 0.8337, 0.5002, 0.5542], ["Si", 0.9997, 0.8331, 0.5525], ["Si", 0.0001, 0.3333, 0.5537], ["C", 0.1667, 0.5, 0.5395], ["C", 0.3333, 0.8333, 0.5395], ["C", 0.1667, 1.0, 0.5395], ["C", 0.3333, 0.3333, 0.5395], ["C", 0.5, 0.6667, 0.5395], ["C", 0.5, 0.1667, 0.5395], ["C", 0.6667, 0.5, 0.5395], ["C", 0.8333, 0.8333, 0.5395], ["C", 0.6667, 1.0, 0.5395], ["C", 0.8333, 0.3333, 0.5395], ["C", 0.0, 0.6667, 0.5395], ["C", 0.0, 0.1667, 0.5395], ["Si", 0.1667, 0.5, 0.4973], ["Si", 0.3333, 0.8333, 0.4973], ["Si", 0.1667, 1.0, 0.4973], ["Si", 0.3333, 0.3333, 0.4973], ["Si", 0.5, 0.6667, 0.4973], ["Si", 0.5, 0.1667, 0.4973], ["Si", 0.6667, 0.5, 0.4973], ["Si", 0.8333, 0.8333, 0.4973], ["Si", 0.6667, 1.0, 0.4973], ["Si", 0.8333, 0.3333, 0.4973], ["Si", 0.0, 0.6667, 0.4973], ["Si", 0.0, 0.1667, 0.4973], ["C", 0.1667, 0.6667, 0.4833], ["C", 0.3333, 0.0, 0.4833], ["C", 0.1667, 0.1667, 0.4833], ["C", 0.3333, 0.5, 0.4833], ["C", 0.5, 0.8333, 0.4833], ["C", 0.5, 0.3333, 0.4833], ["C", 0.6667, 0.6667, 0.4833], ["C", 0.8333, 0.0, 0.4833], ["C", 0.6667, 0.1667, 0.4833], ["C", 0.8333, 0.5, 0.4833], ["C", 0.0, 0.8333, 0.4833], ["C", 0.0, 0.3333, 0.4833], ["Si", 0.1667, 0.6667, 0.4413], ["Si", 0.3333, 0.0, 0.4413], ["Si", 0.1667, 0.1667, 0.4413], ["Si", 0.3333, 0.5, 0.4413], ["Si", 0.5, 0.8333, 0.4413], ["Si", 0.5, 0.3333, 0.4413], ["Si", 0.6667, 0.6667, 0.4413], ["Si", 0.8333, 0.0, 0.4413], ["Si", 0.6667, 0.1667, 0.4413], ["Si", 0.8333, 0.5, 0.4413], ["Si", 0.0, 0.8333, 0.4413], ["Si", 0.0, 0.3333, 0.4413], ["C", 1.0, 0.5, 0.4275], ["C", 0.1667, 0.8333, 0.4275], ["C", 0.0, 0.0, 0.4275], ["C", 0.1667, 0.3333, 0.4275], ["C", 0.3333, 0.6667, 0.4275], ["C", 0.3333, 0.1667, 0.4275], ["C", 0.5, 0.5, 0.4275], ["C", 0.6667, 0.8333, 0.4275], ["C", 0.5, 1.0, 0.4275], ["C", 0.6667, 0.3333, 0.4275], ["C", 0.8333, 0.6667, 0.4275], ["C", 0.8333, 0.1667, 0.4275], ["Si", 1.0, 0.5, 0.3854], ["Si", 0.1667, 0.8333, 0.3854], ["Si", 0.0, 0.0, 0.3854], ["Si", 0.1667, 0.3333, 0.3854], ["Si", 0.3333, 0.6667, 0.3854], ["Si", 0.3333, 0.1667, 0.3854], ["Si", 0.5, 0.5, 0.3854], ["Si", 0.6667, 0.8333, 0.3854], ["Si", 0.5, 1.0, 0.3854], ["Si", 0.6667, 0.3333, 0.3854], ["Si", 0.8333, 0.6667, 0.3854], ["Si", 0.8333, 0.1667, 0.3854], ["C", 0.1667, 0.6667, 0.3714], ["C", 0.3333, 0.0, 0.3714], ["C", 0.1667, 0.1667, 0.3714], ["C", 0.3333, 0.5, 0.3714], ["C", 0.5, 0.8333, 0.3714], ["C", 0.5, 0.3333, 0.3714], ["C", 0.6667, 0.6667, 0.3714], ["C", 0.8333, 0.0, 0.3714], ["C", 0.6667, 0.1667, 0.3714], ["C", 0.8333, 0.5, 0.3714], ["C", 0.0, 0.8333, 0.3714], ["C", 0.0, 0.3333, 0.3714], ["H", 0.1667, 0.6667, 0.3476], ["H", 0.3333, 0.0, 0.3476], ["H", 0.1667, 0.1667, 0.3476], ["H", 0.3333, 0.5, 0.3476], ["H", 0.5, 0.8333, 0.3476], ["H", 0.5, 0.3333, 0.3476], ["H", 0.6667, 0.6667, 0.3476], ["H", 0.8333, 0.0, 0.3476], ["H", 0.6667, 0.1667, 0.3476], ["H", 0.8333, 0.5, 0.3476], ["H", 0.0, 0.8333, 0.3476], ["H", 0.0, 0.3333, 0.3476], ["Si", 0.9998, 0.5055, 0.0014], ["Si", 0.1667, 0.8381, 0.9988], ["Si", 0.996, 0.9945, 0.9987], ["Si", 0.1582, 0.3318, 0.9991], ["Si", 0.3301, 0.6745, 0.9989], ["Si", 0.3346, 0.1724, 0.001], ["Si", 0.5, 0.5007, 0.0014], ["Si", 0.662, 0.8302, 0.9968], ["Si", 0.501, 0.0047, 0.9999], ["Si", 0.6644, 0.3347, 0.0035], ["Si", 0.8376, 0.6693, 0.0009], ["Si", 0.8289, 0.1697, 0.0009], ["C", 0.1652, 0.6709, 0.0145], ["C", 0.3342, 0.0048, 0.0134], ["C", 0.1637, 0.1671, 0.0126], ["C", 0.3298, 0.5019, 0.0117], ["C", 0.5002, 0.8363, 0.0131], ["C", 0.498, 0.3359, 0.0158], ["C", 0.6663, 0.6679, 0.0132], ["C", 0.8299, 0.0, 0.0119], ["C", 0.6642, 0.1673, 0.0155], ["C", 0.8324, 0.5008, 0.0151], ["C", 0.0017, 0.8357, 0.015], ["C", 0.9972, 0.3356, 0.0142], ["Si", 0.1665, 0.6679, 0.056], ["Si", 0.3333, 0.0006, 0.0557], ["Si", 0.1658, 0.1663, 0.0555], ["Si", 0.3324, 0.5005, 0.0553], ["Si", 0.5004, 0.834, 0.0553], ["Si", 0.4994, 0.3336, 0.0571], ["Si", 0.6667, 0.6675, 0.0556], ["Si", 0.8322, 0.9992, 0.055], ["Si", 0.666, 0.1659, 0.0568], ["Si", 0.8337, 0.5006, 0.0566], ["Si", 0.0008, 0.834, 0.0561], ["Si", 0.9996, 0.3337, 0.0562], ["C", 0.1667, 0.5, 0.0699], ["C", 0.3333, 0.8333, 0.0699], ["C", 0.1667, 1.0, 0.0699], ["C", 0.3333, 0.3333, 0.0699], ["C", 0.5, 0.6667, 0.0699], ["C", 0.5, 0.1667, 0.0699], ["C", 0.6667, 0.5, 0.0699], ["C", 0.8333, 0.8333, 0.0699], ["C", 0.6667, 1.0, 0.0699], ["C", 0.8333, 0.3333, 0.0699], ["C", 0.0, 0.6667, 0.0699], ["C", 0.0, 0.1667, 0.0699], ["Si", 0.1667, 0.5, 0.112], ["Si", 0.3333, 0.8333, 0.112], ["Si", 0.1667, 1.0, 0.112], ["Si", 0.3333, 0.3333, 0.112], ["Si", 0.5, 0.6667, 0.112], ["Si", 0.5, 0.1667, 0.112], ["Si", 0.6667, 0.5, 0.112], ["Si", 0.8333, 0.8333, 0.112], ["Si", 0.6667, 1.0, 0.112], ["Si", 0.8333, 0.3333, 0.112], ["Si", 0.0, 0.6667, 0.112], ["Si", 0.0, 0.1667, 0.112], ["C", 0.1667, 0.6667, 0.126], ["C", 0.3333, 0.0, 0.126], ["C", 0.1667, 0.1667, 0.126], ["C", 0.3333, 0.5, 0.126], ["C", 0.5, 0.8333, 0.126], ["C", 0.5, 0.3333, 0.126], ["C", 0.6667, 0.6667, 0.126], ["C", 0.8333, 0.0, 0.126], ["C", 0.6667, 0.1667, 0.126], ["C", 0.8333, 0.5, 0.126], ["C", 0.0, 0.8333, 0.126], ["C", 0.0, 0.3333, 0.126], ["Si", 0.1667, 0.6667, 0.168], ["Si", 0.3333, 0.0, 0.168], ["Si", 0.1667, 0.1667, 0.168], ["Si", 0.3333, 0.5, 0.168], ["Si", 0.5, 0.8333, 0.168], ["Si", 0.5, 0.3333, 0.168], ["Si", 0.6667, 0.6667, 0.168], ["Si", 0.8333, 0.0, 0.168], ["Si", 0.6667, 0.1667, 0.168], ["Si", 0.8333, 0.5, 0.168], ["Si", 0.0, 0.8333, 0.168], ["Si", 0.0, 0.3333, 0.168], ["C", 1.0, 0.5, 0.1818], ["C", 0.1667, 0.8333, 0.1818], ["C", 0.0, 0.0, 0.1818], ["C", 0.1667, 0.3333, 0.1818], ["C", 0.3333, 0.6667, 0.1818], ["C", 0.3333, 0.1667, 0.1818], ["C", 0.5, 0.5, 0.1818], ["C", 0.6667, 0.8333, 0.1818], ["C", 0.5, 1.0, 0.1818], ["C", 0.6667, 0.3333, 0.1818], ["C", 0.8333, 0.6667, 0.1818], ["C", 0.8333, 0.1667, 0.1818], ["Si", 1.0, 0.5, 0.2239], ["Si", 0.1667, 0.8333, 0.2239], ["Si", 0.0, 0.0, 0.2239], ["Si", 0.1667, 0.3333, 0.2239], ["Si", 0.3333, 0.6667, 0.2239], ["Si", 0.3333, 0.1667, 0.2239], ["Si", 0.5, 0.5, 0.2239], ["Si", 0.6667, 0.8333, 0.2239], ["Si", 0.5, 1.0, 0.2239], ["Si", 0.6667, 0.3333, 0.2239], ["Si", 0.8333, 0.6667, 0.2239], ["Si", 0.8333, 0.1667, 0.2239], ["C", 0.1667, 0.6667, 0.238], ["C", 0.3333, 0.0, 0.238], ["C", 0.1667, 0.1667, 0.238], ["C", 0.3333, 0.5, 0.238], ["C", 0.5, 0.8333, 0.238], ["C", 0.5, 0.3333, 0.238], ["C", 0.6667, 0.6667, 0.238], ["C", 0.8333, 0.0, 0.238], ["C", 0.6667, 0.1667, 0.238], ["C", 0.8333, 0.5, 0.238], ["C", 0.0, 0.8333, 0.238], ["C", 0.0, 0.3333, 0.238], ["H", 0.1667, 0.6667, 0.2617], ["H", 0.3333, 0.0, 0.2617], ["H", 0.1667, 0.1667, 0.2617], ["H", 0.3333, 0.5, 0.2617], ["H", 0.5, 0.8333, 0.2617], ["H", 0.5, 0.3333, 0.2617], ["H", 0.6667, 0.6667, 0.2617], ["H", 0.8333, 0.0, 0.2617], ["H", 0.6667, 0.1667, 0.2617], ["H", 0.8333, 0.5, 0.2617], ["H", 0.0, 0.8333, 0.2617], ["H", 0.0, 0.3333, 0.2617], ["O", 0.3125, 0.1646, 0.8816], ["O", 0.8318, 0.2698, 0.8112], ["Ti", 0.0856, 0.4267, 0.6776], ["O", 0.666, 0.1201, 0.9063], ["Ti", 0.4951, 0.8443, 0.6684], ["O", 0.2436, 0.5041, 0.7623], ["O", 0.6505, 0.3249, 0.9675], ["O", 0.6287, 0.2595, 0.705], ["O", 0.0878, 0.0358, 0.7926], ["O", 0.0211, 0.6689, 0.9198], ["O", 0.9279, 0.1837, 0.9092], ["Ti", 0.0799, 0.8921, 0.8214], ["O", 0.6299, 0.0169, 0.6951], ["O", 0.8375, 0.3984, 0.9227], ["Ti", 0.138, 0.4504, 0.8558], ["O", 0.1546, 0.5682, 0.7063], ["O", 0.7354, 0.6087, 0.7336], ["O", 0.9739, 0.1474, 0.7622], ["O", 0.4724, 0.4818, 0.6447], ["Ti", 0.5394, 0.9493, 0.7321], ["O", 0.9867, 0.9691, 0.9631], ["O", 0.1725, 0.3378, 0.6474], ["P", 0.037, 0.0413, 0.7614], ["O", 0.984, 0.7233, 0.8127], ["O", 0.2608, 0.4118, 0.6983], ["O", 0.3284, 0.1915, 0.6457], ["P", 0.0195, 0.8451, 0.6586], ["O", 0.7406, 0.9377, 0.8948], ["O", 0.2905, 0.6222, 0.8615], ["P", 0.9878, 0.5233, 0.9308], ["O", 0.3385, 0.9025, 0.7007], ["P", 0.2579, 0.8231, 0.777], ["Ti", 0.3651, 0.8594, 0.9381], ["P", 0.8038, 0.2876, 0.8442], ["O", 0.8113, 0.1862, 0.9646], ["O", 0.9, 0.9025, 0.837], ["Ti", 0.7148, 0.7545, 0.7565], ["O", 0.5086, 0.5991, 0.8927], ["Ti", 0.6289, 0.7671, 0.9189], ["O", 0.7978, 0.7593, 0.9185], ["Ti", 0.392, 0.3618, 0.8839], ["O", 0.1703, 0.9158, 0.8606], ["Ti", 0.3571, 0.3428, 0.6707], ["O", 0.324, 0.6995, 0.9637], ["O", 0.6751, 0.2939, 0.8523], ["P", 0.4904, 0.2188, 0.7212], ["O", 0.0048, 0.5115, 0.9648], ["O", 0.6824, 0.3145, 0.6471], ["O", 0.8776, 0.7063, 0.6477], ["O", 0.4318, 0.0836, 0.7408], ["Ti", 0.4638, 0.628, 0.8515], ["P", 0.2555, 0.561, 0.7936], ["O", 0.1632, 0.8244, 0.7511], ["O", 0.7554, 0.9843, 0.806], ["Ti", 0.1106, 0.3175, 0.9225], ["O", 0.1001, 0.4841, 0.917], ["O", 0.0477, 0.8636, 0.6914], ["O", 0.429, 0.4411, 0.8475], ["O", 0.8035, 0.1438, 0.8594], ["O", 0.6459, 0.8065, 0.9608], ["O", 0.1874, 0.6636, 0.7922], ["Ti", 0.7297, 0.2067, 0.6745], ["O", 0.3553, 0.2049, 0.9635], ["O", 0.3975, 0.8396, 0.7635], ["O", 0.8609, 0.6727, 0.9658], ["O", 0.346, 0.6917, 0.6462], ["O", 0.7136, 0.7365, 0.7978], ["Ti", 0.8124, 0.1374, 0.7808], ["O", 0.5002, 0.4797, 0.964], ["O", 0.3226, 0.9574, 0.907], ["O", 0.5265, 0.3508, 0.7433], ["O", 0.8187, 0.1571, 0.645], ["P", 0.2235, 0.9975, 0.8895], ["O", 0.9489, 0.4115, 0.8578], ["O", 0.1897, 0.3428, 0.8809], ["O", 0.1793, 0.8511, 0.9629], ["P", 0.5757, 0.5026, 0.7273], ["O", 0.6395, 0.8329, 0.6473], ["P", 0.4299, 0.3431, 0.9438], ["O", 0.5022, 0.9972, 0.6453], ["O", 0.9065, 0.8885, 0.7538], ["O", 0.5069, 0.0182, 0.9627], ["O", 0.6333, 0.797, 0.8445], ["O", 0.5008, 0.5744, 0.7436], ["Ti", 0.3112, 0.5704, 0.722], ["O", 0.4779, 0.8189, 0.9174], ["O", 0.2699, 0.9227, 0.8016], ["O", 0.1516, 0.4356, 0.8149], ["Ti", 0.9669, 0.8185, 0.9372], ["O", 0.0982, 0.9729, 0.9098], ["O", 0.6493, 0.8694, 0.7465], ["Ti", 0.2268, 0.9532, 0.7175], ["O", 0.9082, 0.3087, 0.6927], ["O", 0.3092, 0.3505, 0.9258], ["P", 0.7591, 0.8564, 0.8217], ["O", 0.1239, 0.316, 0.9631], ["O", 0.4037, 0.6333, 0.8081], ["P", 0.7817, 0.0934, 0.8925], ["O", 0.5349, 0.4683, 0.6952], ["O", 0.0091, 0.9761, 0.6455], ["O", 0.4519, 0.7455, 0.7063], ["O", 0.5236, 0.3455, 0.9184], ["O", 0.15, 0.8402, 0.6442], ["O", 0.6781, 0.1124, 0.7559], ["Ti", 0.6998, 0.227, 0.9416], ["O", 0.361, 0.1888, 0.7012], ["O", 0.1503, 0.0802, 0.7379], ["O", 0.0269, 0.4994, 0.6465]]}, "structure_after_r2scan": {"lattice_angstrom": [[9.228, 5.328, 0.0], [-9.228, 5.328, 0.0], [0.0, 0.0, 44.976]], "sites_fractional": [["Si", 0.0063, 0.4993, 0.6104], ["Si", 0.168, 0.8339, 0.6067], ["Si", 0.0021, 0.9978, 0.6081], ["Si", 0.1672, 0.3332, 0.6101], ["Si", 0.3366, 0.6698, 0.6095], ["Si", 0.3351, 0.1699, 0.6092], ["Si", 0.4993, 0.497, 0.6089], ["Si", 0.6625, 0.8326, 0.6109], ["Si", 0.5027, 0.0003, 0.6086], ["Si", 0.6722, 0.3282, 0.6112], ["Si", 0.8395, 0.6699, 0.6098], ["Si", 0.8327, 0.1628, 0.6083], ["C", 0.1688, 0.6671, 0.5953], ["C", 0.3352, 0.0021, 0.5957], ["C", 0.1666, 0.1666, 0.5955], ["C", 0.3338, 0.5005, 0.5956], ["C", 0.5008, 0.8335, 0.5944], ["C", 0.5055, 0.333, 0.5959], ["C", 0.6691, 0.6668, 0.5975], ["C", 0.8338, 0.9958, 0.596], ["C", 0.6682, 0.1652, 0.5943], ["C", 0.8371, 0.5008, 0.5976], ["C", 0.001, 0.8328, 0.5936], ["C", 0.0009, 0.3318, 0.5955], ["Si", 0.167, 0.6663, 0.5533], ["Si", 0.334, 0.0008, 0.5534], ["Si", 0.1664, 0.1669, 0.5534], ["Si", 0.333, 0.5001, 0.5536], ["Si", 0.5002, 0.8333, 0.5532], ["Si", 0.5014, 0.333, 0.5538], ["Si", 0.6672, 0.6668, 0.5541], ["Si", 0.833, 0.9988, 0.5536], ["Si", 0.6667, 0.1665, 0.5532], ["Si", 0.8338, 0.5, 0.5543], ["Si", 0.9996, 0.8329, 0.5525], ["Si", 0.0003, 0.3331, 0.5536], ["C", 0.1667, 0.5, 0.5395], ["C", 0.3333, 0.8333, 0.5395], ["C", 0.1667, 1.0, 0.5395], ["C", 0.3333, 0.3333, 0.5395], ["C", 0.5, 0.6667, 0.5395], ["C", 0.5, 0.1667, 0.5395], ["C", 0.6667, 0.5, 0.5395], ["C", 0.8333, 0.8333, 0.5395], ["C", 0.6667, 1.0, 0.5395], ["C", 0.8333, 0.3333, 0.5395], ["C", 0.0, 0.6667, 0.5395], ["C", 0.0, 0.1667, 0.5395], ["Si", 0.1667, 0.5, 0.4973], ["Si", 0.3333, 0.8333, 0.4973], ["Si", 0.1667, 1.0, 0.4973], ["Si", 0.3333, 0.3333, 0.4973], ["Si", 0.5, 0.6667, 0.4973], ["Si", 0.5, 0.1667, 0.4973], ["Si", 0.6667, 0.5, 0.4973], ["Si", 0.8333, 0.8333, 0.4973], ["Si", 0.6667, 1.0, 0.4973], ["Si", 0.8333, 0.3333, 0.4973], ["Si", 0.0, 0.6667, 0.4973], ["Si", 0.0, 0.1667, 0.4973], ["C", 0.1667, 0.6667, 0.4833], ["C", 0.3333, 0.0, 0.4833], ["C", 0.1667, 0.1667, 0.4833], ["C", 0.3333, 0.5, 0.4833], ["C", 0.5, 0.8333, 0.4833], ["C", 0.5, 0.3333, 0.4833], ["C", 0.6667, 0.6667, 0.4833], ["C", 0.8333, 0.0, 0.4833], ["C", 0.6667, 0.1667, 0.4833], ["C", 0.8333, 0.5, 0.4833], ["C", 0.0, 0.8333, 0.4833], ["C", 0.0, 0.3333, 0.4833], ["Si", 0.1667, 0.6667, 0.4413], ["Si", 0.3333, 0.0, 0.4413], ["Si", 0.1667, 0.1667, 0.4413], ["Si", 0.3333, 0.5, 0.4413], ["Si", 0.5, 0.8333, 0.4413], ["Si", 0.5, 0.3333, 0.4413], ["Si", 0.6667, 0.6667, 0.4413], ["Si", 0.8333, 0.0, 0.4413], ["Si", 0.6667, 0.1667, 0.4413], ["Si", 0.8333, 0.5, 0.4413], ["Si", 0.0, 0.8333, 0.4413], ["Si", 0.0, 0.3333, 0.4413], ["C", 1.0, 0.5, 0.4275], ["C", 0.1667, 0.8333, 0.4275], ["C", 0.0, 0.0, 0.4275], ["C", 0.1667, 0.3333, 0.4275], ["C", 0.3333, 0.6667, 0.4275], ["C", 0.3333, 0.1667, 0.4275], ["C", 0.5, 0.5, 0.4275], ["C", 0.6667, 0.8333, 0.4275], ["C", 0.5, 1.0, 0.4275], ["C", 0.6667, 0.3333, 0.4275], ["C", 0.8333, 0.6667, 0.4275], ["C", 0.8333, 0.1667, 0.4275], ["Si", 1.0, 0.5, 0.3854], ["Si", 0.1667, 0.8333, 0.3854], ["Si", 0.0, 0.0, 0.3854], ["Si", 0.1667, 0.3333, 0.3854], ["Si", 0.3333, 0.6667, 0.3854], ["Si", 0.3333, 0.1667, 0.3854], ["Si", 0.5, 0.5, 0.3854], ["Si", 0.6667, 0.8333, 0.3854], ["Si", 0.5, 1.0, 0.3854], ["Si", 0.6667, 0.3333, 0.3854], ["Si", 0.8333, 0.6667, 0.3854], ["Si", 0.8333, 0.1667, 0.3854], ["C", 0.1667, 0.6667, 0.3714], ["C", 0.3333, 0.0, 0.3714], ["C", 0.1667, 0.1667, 0.3714], ["C", 0.3333, 0.5, 0.3714], ["C", 0.5, 0.8333, 0.3714], ["C", 0.5, 0.3333, 0.3714], ["C", 0.6667, 0.6667, 0.3714], ["C", 0.8333, 0.0, 0.3714], ["C", 0.6667, 0.1667, 0.3714], ["C", 0.8333, 0.5, 0.3714], ["C", 0.0, 0.8333, 0.3714], ["C", 0.0, 0.3333, 0.3714], ["H", 0.1667, 0.6667, 0.3476], ["H", 0.3333, 0.0, 0.3476], ["H", 0.1667, 0.1667, 0.3476], ["H", 0.3333, 0.5, 0.3476], ["H", 0.5, 0.8333, 0.3476], ["H", 0.5, 0.3333, 0.3476], ["H", 0.6667, 0.6667, 0.3476], ["H", 0.8333, 0.0, 0.3476], ["H", 0.6667, 0.1667, 0.3476], ["H", 0.8333, 0.5, 0.3476], ["H", 0.0, 0.8333, 0.3476], ["H", 0.0, 0.3333, 0.3476], ["Si", 0.9994, 0.5027, 0.0014], ["Si", 0.1663, 0.8353, 0.9987], ["Si", 0.9965, 0.9928, 0.9984], ["Si", 0.1584, 0.3294, 0.9992], ["Si", 0.3298, 0.6711, 0.9991], ["Si", 0.3341, 0.1697, 0.0011], ["Si", 0.5, 0.4981, 0.0009], ["Si", 0.6623, 0.8287, 0.9971], ["Si", 0.5008, 0.0022, 0.0], ["Si", 0.6643, 0.3325, 0.003], ["Si", 0.837, 0.6668, 0.0008], ["Si", 0.8293, 0.1674, 0.0009], ["C", 0.1647, 0.6681, 0.0144], ["C", 0.334, 0.0026, 0.0133], ["C", 0.1637, 0.1649, 0.0126], ["C", 0.3304, 0.4995, 0.0115], ["C", 0.4998, 0.8341, 0.0132], ["C", 0.4981, 0.3338, 0.0155], ["C", 0.6659, 0.6654, 0.013], ["C", 0.8306, 0.9985, 0.0118], ["C", 0.6645, 0.1657, 0.0153], ["C", 0.832, 0.4985, 0.0149], ["C", 0.001, 0.8337, 0.0148], ["C", 0.9973, 0.3337, 0.0141], ["Si", 0.1662, 0.6673, 0.0559], ["Si", 0.3332, 0.0002, 0.0557], ["Si", 0.1656, 0.1657, 0.0555], ["Si", 0.3325, 0.5, 0.0552], ["Si", 0.5003, 0.8337, 0.0554], ["Si", 0.4996, 0.3333, 0.0569], ["Si", 0.6665, 0.6668, 0.0555], ["Si", 0.8324, 0.999, 0.055], ["Si", 0.666, 0.1658, 0.0567], ["Si", 0.8335, 0.5, 0.0565], ["Si", 0.0006, 0.8335, 0.056], ["Si", 0.9996, 0.3333, 0.0561], ["C", 0.1667, 0.5, 0.0699], ["C", 0.3333, 0.8333, 0.0699], ["C", 0.1667, 1.0, 0.0699], ["C", 0.3333, 0.3333, 0.0699], ["C", 0.5, 0.6667, 0.0699], ["C", 0.5, 0.1667, 0.0699], ["C", 0.6667, 0.5, 0.0699], ["C", 0.8333, 0.8333, 0.0699], ["C", 0.6667, 1.0, 0.0699], ["C", 0.8333, 0.3333, 0.0699], ["C", 0.0, 0.6667, 0.0699], ["C", 0.0, 0.1667, 0.0699], ["Si", 0.1667, 0.5, 0.112], ["Si", 0.3333, 0.8333, 0.112], ["Si", 0.1667, 1.0, 0.112], ["Si", 0.3333, 0.3333, 0.112], ["Si", 0.5, 0.6667, 0.112], ["Si", 0.5, 0.1667, 0.112], ["Si", 0.6667, 0.5, 0.112], ["Si", 0.8333, 0.8333, 0.112], ["Si", 0.6667, 1.0, 0.112], ["Si", 0.8333, 0.3333, 0.112], ["Si", 0.0, 0.6667, 0.112], ["Si", 0.0, 0.1667, 0.112], ["C", 0.1667, 0.6667, 0.126], ["C", 0.3333, 0.0, 0.126], ["C", 0.1667, 0.1667, 0.126], ["C", 0.3333, 0.5, 0.126], ["C", 0.5, 0.8333, 0.126], ["C", 0.5, 0.3333, 0.126], ["C", 0.6667, 0.6667, 0.126], ["C", 0.8333, 0.0, 0.126], ["C", 0.6667, 0.1667, 0.126], ["C", 0.8333, 0.5, 0.126], ["C", 0.0, 0.8333, 0.126], ["C", 0.0, 0.3333, 0.126], ["Si", 0.1667, 0.6667, 0.168], ["Si", 0.3333, 0.0, 0.168], ["Si", 0.1667, 0.1667, 0.168], ["Si", 0.3333, 0.5, 0.168], ["Si", 0.5, 0.8333, 0.168], ["Si", 0.5, 0.3333, 0.168], ["Si", 0.6667, 0.6667, 0.168], ["Si", 0.8333, 0.0, 0.168], ["Si", 0.6667, 0.1667, 0.168], ["Si", 0.8333, 0.5, 0.168], ["Si", 0.0, 0.8333, 0.168], ["Si", 0.0, 0.3333, 0.168], ["C", 1.0, 0.5, 0.1818], ["C", 0.1667, 0.8333, 0.1818], ["C", 0.0, 0.0, 0.1818], ["C", 0.1667, 0.3333, 0.1818], ["C", 0.3333, 0.6667, 0.1818], ["C", 0.3333, 0.1667, 0.1818], ["C", 0.5, 0.5, 0.1818], ["C", 0.6667, 0.8333, 0.1818], ["C", 0.5, 1.0, 0.1818], ["C", 0.6667, 0.3333, 0.1818], ["C", 0.8333, 0.6667, 0.1818], ["C", 0.8333, 0.1667, 0.1818], ["Si", 1.0, 0.5, 0.2239], ["Si", 0.1667, 0.8333, 0.2239], ["Si", 0.0, 0.0, 0.2239], ["Si", 0.1667, 0.3333, 0.2239], ["Si", 0.3333, 0.6667, 0.2239], ["Si", 0.3333, 0.1667, 0.2239], ["Si", 0.5, 0.5, 0.2239], ["Si", 0.6667, 0.8333, 0.2239], ["Si", 0.5, 1.0, 0.2239], ["Si", 0.6667, 0.3333, 0.2239], ["Si", 0.8333, 0.6667, 0.2239], ["Si", 0.8333, 0.1667, 0.2239], ["C", 0.1667, 0.6667, 0.238], ["C", 0.3333, 0.0, 0.238], ["C", 0.1667, 0.1667, 0.238], ["C", 0.3333, 0.5, 0.238], ["C", 0.5, 0.8333, 0.238], ["C", 0.5, 0.3333, 0.238], ["C", 0.6667, 0.6667, 0.238], ["C", 0.8333, 0.0, 0.238], ["C", 0.6667, 0.1667, 0.238], ["C", 0.8333, 0.5, 0.238], ["C", 0.0, 0.8333, 0.238], ["C", 0.0, 0.3333, 0.238], ["H", 0.1667, 0.6667, 0.2617], ["H", 0.3333, 0.0, 0.2617], ["H", 0.1667, 0.1667, 0.2617], ["H", 0.3333, 0.5, 0.2617], ["H", 0.5, 0.8333, 0.2617], ["H", 0.5, 0.3333, 0.2617], ["H", 0.6667, 0.6667, 0.2617], ["H", 0.8333, 0.0, 0.2617], ["H", 0.6667, 0.1667, 0.2617], ["H", 0.8333, 0.5, 0.2617], ["H", 0.0, 0.8333, 0.2617], ["H", 0.0, 0.3333, 0.2617], ["O", 0.3066, 0.1371, 0.8779], ["O", 0.8593, 0.2577, 0.8104], ["Ti", 0.0974, 0.4265, 0.6757], ["O", 0.6685, 0.1185, 0.9053], ["Ti", 0.4891, 0.8413, 0.668], ["O", 0.2721, 0.4913, 0.7613], ["O", 0.6482, 0.3198, 0.9668], ["O", 0.6521, 0.26, 0.7057], ["O", 0.1241, 0.0282, 0.7924], ["O", 0.0203, 0.6614, 0.9197], ["O", 0.9278, 0.1766, 0.9098], ["Ti", 0.1062, 0.8743, 0.8192], ["O", 0.6384, 0.0126, 0.6949], ["O", 0.837, 0.3914, 0.9223], ["Ti", 0.1528, 0.4362, 0.8534], ["O", 0.1743, 0.563, 0.7061], ["O", 0.7558, 0.5781, 0.7343], ["O", 0.998, 0.1263, 0.7621], ["O", 0.4809, 0.4816, 0.645], ["Ti", 0.584, 0.9369, 0.7329], ["O", 0.9912, 0.9684, 0.9626], ["O", 0.1726, 0.3362, 0.6468], ["P", 0.0684, 0.027, 0.7613], ["O", 0.0098, 0.7121, 0.8064], ["O", 0.2822, 0.4079, 0.6972], ["O", 0.3312, 0.1882, 0.6451], ["P", 0.0198, 0.8425, 0.6584], ["O", 0.7394, 0.9327, 0.8932], ["O", 0.3016, 0.6076, 0.8598], ["P", 0.9868, 0.5161, 0.9308], ["O", 0.3265, 0.879, 0.6911], ["P", 0.2929, 0.8129, 0.7755], ["Ti", 0.3671, 0.8526, 0.939], ["P", 0.8228, 0.2842, 0.8421], ["O", 0.8122, 0.1809, 0.9644], ["O", 0.9259, 0.8817, 0.8347], ["Ti", 0.7516, 0.7359, 0.7552], ["O", 0.5205, 0.6094, 0.8937], ["Ti", 0.634, 0.7687, 0.9194], ["O", 0.8023, 0.76, 0.9185], ["Ti", 0.3771, 0.3274, 0.8839], ["O", 0.176, 0.8813, 0.8603], ["Ti", 0.377, 0.3392, 0.6708], ["O", 0.3245, 0.6928, 0.9636], ["O", 0.6943, 0.2954, 0.8473], ["P", 0.506, 0.2025, 0.7198], ["O", 0.0036, 0.5059, 0.9647], ["O", 0.6886, 0.3101, 0.6469], ["O", 0.8776, 0.7043, 0.6474], ["O", 0.4511, 0.0587, 0.736], ["Ti", 0.4824, 0.6172, 0.8534], ["P", 0.2841, 0.547, 0.7927], ["O", 0.2017, 0.8081, 0.7486], ["O", 0.7777, 0.9647, 0.8058], ["Ti", 0.1109, 0.3116, 0.9228], ["O", 0.0997, 0.4763, 0.9172], ["O", 0.0488, 0.8584, 0.6912], ["O", 0.4373, 0.4266, 0.85], ["O", 0.8136, 0.141, 0.8592], ["O", 0.65, 0.8085, 0.9611], ["O", 0.2214, 0.654, 0.7908], ["Ti", 0.7414, 0.2037, 0.6736], ["O", 0.3532, 0.1991, 0.9635], ["O", 0.4384, 0.8351, 0.764], ["O", 0.86, 0.6678, 0.9656], ["O", 0.3446, 0.6872, 0.6459], ["O", 0.7354, 0.7175, 0.7962], ["Ti", 0.8416, 0.122, 0.7814], ["O", 0.5009, 0.4745, 0.9632], ["O", 0.3255, 0.9469, 0.9072], ["O", 0.5284, 0.3283, 0.7428], ["O", 0.8216, 0.1492, 0.644], ["P", 0.221, 0.9716, 0.8882], ["O", 0.9674, 0.4085, 0.8558], ["O", 0.1866, 0.3215, 0.8806], ["O", 0.1785, 0.8461, 0.9628], ["P", 0.5938, 0.484, 0.7272], ["O", 0.6357, 0.8304, 0.6468], ["P", 0.4292, 0.3361, 0.9438], ["O", 0.507, 0.998, 0.6448], ["O", 0.944, 0.8692, 0.7545], ["O", 0.5087, 0.0143, 0.9627], ["O", 0.6602, 0.7739, 0.8439], ["O", 0.5303, 0.5692, 0.742], ["Ti", 0.3298, 0.564, 0.7211], ["O", 0.4818, 0.8182, 0.9176], ["O", 0.2986, 0.9109, 0.8001], ["O", 0.173, 0.4199, 0.8129], ["Ti", 0.9682, 0.8139, 0.9377], ["O", 0.0954, 0.9538, 0.9073], ["O", 0.6987, 0.8609, 0.743], ["Ti", 0.2425, 0.9356, 0.7145], ["O", 0.9233, 0.3033, 0.6909], ["O", 0.3094, 0.344, 0.9254], ["P", 0.7822, 0.8351, 0.8207], ["O", 0.1253, 0.3114, 0.963], ["O", 0.4295, 0.6151, 0.8079], ["P", 0.7839, 0.0895, 0.8922], ["O", 0.558, 0.4559, 0.6947], ["O", 0.0098, 0.9738, 0.6454], ["O", 0.4674, 0.7461, 0.7068], ["O", 0.5151, 0.3289, 0.9176], ["O", 0.1485, 0.8373, 0.6434], ["O", 0.7113, 0.1031, 0.7559], ["Ti", 0.6987, 0.2189, 0.9418], ["O", 0.3809, 0.1745, 0.6988], ["O", 0.1788, 0.0696, 0.7371], ["O", 0.0312, 0.4988, 0.6462]]}, "definitions": "The barrier for holes is the channel's valence edge less the insulator's, and that for electrons is the insulator's conduction edge less the channel's. By our own rule, the glass's valence edge passes over one filled level for every 20 anions, which in oxides usually puts it 0.2 to 0.7 eV under the highest, and with nitrogen can put it further. Its conduction edge passes over up to as many empty levels that are spread over fewer than ten atoms.", "run_times": ["r²SCAN and HSE06 on the channel's crystal (8 atoms): 8 s on 16 vCPUs (Intel Xeon).", "melt, quench and vibrations of the glass with PET-MAD, 6 runs (112 atoms): 2,794 to 4,199 s each on 4 vCPUs (AMD EPYC).", "r²SCAN relaxation of the glass in the DFT code, 6 runs (112 atoms): 216 to 617 s each on 16 vCPUs (AMD EPYC, Intel Xeon).", "levels of the glass in the DFT code, once with HSE06 and twice with dielectric-dependent PBE0, 6 runs (112 atoms): 343 to 1,052 s each on 16 vCPUs (AMD EPYC, Intel Xeon).", "melt and quench of the insulator on the channel with PET-MAD, 10 runs (276 atoms): 837 to 1,934 s each on 16 vCPUs (AMD EPYC, Intel Xeon).", "r²SCAN relaxation of the stack in the DFT code, 10 runs (372 atoms): 273 to 814 s each on 16 vCPUs (Intel Xeon)."]}